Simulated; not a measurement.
{"formula": "Sr2NF", "space_group": "Fd-3m", "property": "band gap under pressure", "method": {"name": "r²SCAN, from cells of slightly less and more volume with the shape and atoms relaxed, at 0 K", "program": "dft", "known_error": "In our tests of r²SCAN on nine mostly stiff crystals without moments, the gap's dE/d ln V was on average 1.0 eV from the measured one and its dE/dP 7 meV per GPa, though a soft crystal's error per GPa can be many times that."}, "notes": ["The remaining notes are on the crystal's structure and ground state.", "The gap in r²SCAN is typically 20 to 30% too narrow, by our tests."], "caution": "Some of these results are doubtful; see the notes after them.", "structure": {"origin_choice": 2, "cell": {"a": 10.643}, "sites": [["Sr", "32e", 0.2411, 0.2411, 0.2411], ["N", "16c", 0, 0, 0], ["F", "16d", 0.5, 0.5, 0.5]], "relaxed_in": "r²SCAN", "starting_structure": "a calculated one from the Open Quantum Materials Database"}, "values": {"gap_slope_with_pressure_meV_per_GPa": null, "gap_slope_with_log_volume_eV": null, "least_direct_gap_slope_with_log_volume_eV": null, "hydrostatic_bulk_modulus_GPa": 62.0}, "ground_state": {"method": "r²SCAN", "program": "dft", "energy_above_hull_meV_per_atom": 0, "band_gap_eV": 1.75, "magnetic_order": "none"}, "notes_on_the_results": {"notes": ["With 2% less and more volume (steps of 0.02 in ln V), and the shape and atoms relaxed, the pressure changes by +1.29 and −1.19 GPa, which is a bulk modulus of 62.0 GPa.", "The r²SCAN gap changes by +38 meV when squeezed and by −47 meV when stretched. Those make no single slope. The squeezed side alone gives a dE/d ln V of −1.89 eV and the stretched side −2.36, and neither counts as a result.", "The least direct gap changes by +37 meV when squeezed and by −46 meV when stretched. Those make no single slope. The squeezed side alone gives a dE/d ln V of −1.83 eV and the stretched side −2.31, and neither counts as a result."]}, "run_times": {"this_property": ["r²SCAN relaxation in a fixed cell, 3 runs (16 atoms, 5×5×5 k-mesh): from 6 s (1 step) to 11 s (3 steps) on 16 vCPUs (AMD EPYC), summing to 26 s.", "r²SCAN single point with band energies, 3 runs (16 atoms, 3×3×3 k-mesh, bands at 9 k-points): 6 to 7 s each on 4 vCPUs (AMD EPYC), summing to 19 s.", "Together these used 8.2 vCPU-minutes."]}}